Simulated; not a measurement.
{"material": "amorphous SiO₂/largely crystalline HfO₂ with an oxide layer of 75% B and 25% P", "family": "dipole layers between amorphous silica and largely crystalline hafnia", "design": {"dopant": "P", "codopant": "B", "share": 75}, "added_cations_1e14_per_cm2": {"B": 5.44, "P": 1.81}, "method": "Learned potentials made this structure. NEP89 quenched the two films, and PET-MAD relaxed them, and then, with every mass set to 25 u, melted the middle of the stack at 5000 K, held it at 3200 K for 4.5 ps, cooled it to 1400 K in 9 ps and then to 100 K, and relaxed it. r²SCAN at 500 eV (PAW, Γ point, dipole correction) then relaxed it for up to 12 steps, towards 0.12 eV/Å. Atoms tagged 0 stayed where the potentials put them, and those tagged 2 moved as one body. The undoped stacks' and crystalline oxides' values were calculated beforehand in the DFT code, with the same PAW files. A threshold shift is the vacuum step of a blank, which is the same stack with a layer of HfO₂, less this stack's. In trials with P alone, no chain of bonds joined the silica to the hafnia in 3 of 16 cells. The shift of such a cell is that of two separate faces with the oxide between them, and not of a bonded gate stack.", "check_against_measurements": "This method missed its check: for six elements, differences between mean shifts were 0.32 V off, where 0.25 was allowed and predicting no change gives 0.44. That supports a large change's direction, and not its size. The other quantities are unchecked. No measured shift was compared for B. No measured shift was compared for P.", "limits": "There is no silicon channel, gate metal or fixed charge, and the layer was put at the interface by hand. The potentials have no explicit long-range electrostatics. PET-MAD's energies favour large dipoles more than r²SCAN's do, so it probably exaggerates differences between layers. The slab's free faces can set its gap. The melt's height is fixed by an assumed volume for each oxide, which the added thickness mostly repeats.", "note": "This is one small glass. Its step scatters from glass to glass by 0.6 to 1.2 V, depending on the layer, so only the mean of many is a prediction. A state's shares are as the DFT code divides it among the atoms, and another division would give other shares.", "zero_of_the_shifts": "The blank only adds HfO₂ to HfO₂, which should shift nothing, yet its vacuum step lies 0.26 ± 0.05 V from that of the stack with no layer, for an unknown cause. So the zero of these shifts is unsure by about that much, and those from the blank were mostly more negative than the measured ones.", "threshold_shift_of_all_cells_V": {"mean": -0.31, "standard_error": 0.099, "cells": 124, "mean_from_the_stack_with_no_layer": -0.061}, "r2SCAN": {"vacuum_step_hafnia_less_silica_eV": -1.446, "slab_gap_eV": 4.246, "highest_filled_state_shares": {"Si": 0.0, "O": 0.95, "Hf": 0.05, "B": 0.0, "P": 0.0}, "lowest_empty_state_shares": {"Si": 0.0, "O": 0.38, "Hf": 0.61, "B": 0.01, "P": 0.01}, "threshold_shift_V": -0.349, "largest_force_left_eV_per_angstrom": 0.075, "dopants": {"B": {"effective_coordination_number": 2.97, "oxygen_bond_angstrom": 1.372, "share_of_its_oxygens_on_Si": 0.24, "share_of_its_oxygens_on_Hf": 0.65}, "P": {"effective_coordination_number": 3.98, "oxygen_bond_angstrom": 1.534, "share_of_its_oxygens_on_Si": 0.12, "share_of_its_oxygens_on_Hf": 0.75}}, "Si_O_Si_bridges": 45, "oxygens_on_one_Si": 6, "O_O_bonds": 0}, "structure_from_the_learned_potentials": {"cell_angstrom": [10.5, 10.5, 29.0], "elements": "Si O O Si O O Si O O O O O O O O O O O Si Si O Si O O O O Si Si O O Si O O Si Si O Si O Si Si O O O O Si Si O O O O O O O Si Si O O O Si Si Si O O Si O O O Si O O O Si O O O O Hf O O O O Hf O O O O Hf O O O O O O Hf O Hf O O Hf O O O O Hf Hf Hf Hf Hf O Hf Hf Hf Hf O Hf Hf Hf O Hf O O O O Hf O Hf O O O O O O O O O O Hf O O Hf O Hf O O O B B B O O O O O O O O B O P O P O B O O B", "tags": "0010011010001101100100001001101110110010011110000110110111001001011101011112112111121122221212222122122211212111212211221112211122121222112221121111111111111111111111", "positions_angstrom": [[9.808, 4.388, 6.157], [6.827, 3.411, 7.951], [10.172, 6.565, 12.1], [0.954, 9.727, 6.604], [6.502, 7.398, 5.608], [4.804, 6.745, 10.116], [2.975, 4.488, 9.339], [2.878, 5.903, 8.513], [8.64, 7.379, 9.959], [0.759, 0.532, 5.619], [5.803, 4.938, 6.16], [9.678, 7.114, 7.612], [4.735, 6.138, 12.725], [4.479, 0.274, 11.464], [9.866, 4.404, 7.772], [3.046, 8.417, 9.256], [0.496, 1.49, 13.294], [4.779, 7.23, 7.446], [6.358, 0.833, 6.592], [8.647, 0.592, 11.29], [8.28, 4.0, 5.763], [10.03, 7.358, 6.049], [0.396, 3.266, 5.664], [7.738, 0.859, 7.491], [6.872, 4.052, 10.516], [0.888, 8.255, 5.923], [6.811, 3.658, 6.354], [10.137, 7.04, 10.56], [2.093, 10.008, 11.241], [4.859, 0.7, 7.309], [0.073, 4.412, 9.202], [2.691, 7.389, 11.598], [8.477, 2.14, 11.741], [3.263, 0.778, 7.743], [5.917, 3.331, 9.303], [3.24, 4.854, 10.918], [3.914, 7.117, 8.789], [10.159, 9.804, 7.626], [5.877, 1.055, 11.343], [6.037, 6.415, 6.804], [4.265, 3.652, 8.77], [0.748, 4.031, 12.49], [5.851, 1.824, 9.904], [1.553, 3.715, 9.181], [3.872, 6.283, 11.389], [0.844, 1.93, 6.469], [7.196, 6.24, 7.962], [6.655, 10.052, 5.611], [10.175, 5.834, 5.482], [2.452, 2.083, 11.65], [0.373, 5.905, 9.7], [2.39, 1.992, 7.032], [0.537, 8.344, 10.333], [3.043, 0.76, 10.911], [7.415, 8.677, 6.006], [9.653, 10.313, 12.309], [9.488, 3.84, 10.232], [3.124, 0.998, 9.328], [9.21, 0.554, 8.138], [8.287, 7.394, 8.381], [1.499, 2.65, 12.828], [6.299, 2.237, 5.748], [8.869, 8.301, 5.361], [2.11, 8.528, 10.596], [10.222, 1.77, 7.669], [8.696, 4.577, 12.704], [7.124, 0.015, 11.402], [8.298, 3.694, 11.312], [7.6, 8.695, 7.648], [9.122, 0.469, 9.747], [2.43, 9.941, 7.272], [10.257, 5.243, 13.045], [5.862, 0.876, 14.526], [0.728, 9.727, 14.01], [5.905, 5.418, 19.983], [5.998, 8.901, 23.627], [2.224, 8.965, 18.141], [0.791, 0.066, 17.85], [2.5, 8.903, 23.629], [7.172, 4.59, 16.914], [1.633, 2.585, 16.605], [1.786, 6.469, 15.814], [6.835, 3.061, 14.463], [4.245, 6.498, 21.625], [0.238, 8.174, 18.576], [4.247, 4.71, 18.216], [4.243, 2.5, 23.201], [9.496, 6.462, 23.586], [0.747, 9.222, 21.816], [2.497, 3.649, 23.639], [8.231, 3.252, 19.239], [5.994, 1.207, 23.572], [4.021, 2.277, 15.967], [2.497, 10.338, 22.096], [0.739, 1.252, 21.616], [5.999, 10.338, 22.099], [4.243, 1.247, 21.616], [8.986, 8.521, 16.154], [9.498, 10.342, 22.102], [9.498, 8.905, 23.634], [9.675, 5.101, 19.855], [4.248, 9.22, 21.81], [7.747, 1.251, 21.62], [4.248, 7.754, 23.206], [0.761, 6.51, 19.504], [9.425, 9.632, 17.734], [0.744, 2.5, 23.206], [7.036, 4.93, 15.028], [5.992, 3.649, 23.629], [0.865, 1.246, 19.472], [6.235, 4.148, 18.527], [7.628, 1.194, 19.394], [7.75, 7.754, 23.206], [0.137, 3.112, 18.981], [5.995, 5.089, 22.105], [2.495, 5.089, 22.112], [4.228, 0.986, 19.452], [2.505, 7.75, 19.776], [0.747, 7.756, 23.211], [9.495, 1.21, 23.577], [3.03, 7.207, 17.427], [2.437, 10.421, 19.965], [6.983, 7.348, 16.744], [9.497, 5.092, 22.112], [7.75, 6.5, 21.624], [2.271, 4.034, 18.139], [0.976, 5.547, 17.671], [5.988, 0.067, 19.985], [7.748, 3.974, 21.819], [7.751, 9.223, 21.814], [9.515, 0.276, 19.897], [2.497, 6.461, 23.582], [0.36, 5.651, 14.498], [2.493, 1.207, 23.567], [0.746, 3.976, 21.824], [6.0, 6.458, 23.577], [4.115, 6.476, 19.365], [8.325, 0.776, 17.635], [4.242, 3.971, 21.814], [7.745, 2.503, 23.206], [9.494, 3.651, 23.638], [4.562, 0.278, 15.86], [2.377, 5.199, 19.91], [0.743, 6.503, 21.628], [2.49, 2.933, 14.123], [4.361, 6.182, 14.06], [0.159, 0.161, 13.184], [8.136, 7.502, 15.88], [5.771, 2.235, 18.786], [5.407, 7.872, 18.629], [5.918, 2.154, 12.524], [5.264, 5.67, 14.926], [8.226, 6.565, 14.926], [7.688, 8.864, 18.588], [1.47, 8.561, 15.942], [2.939, 10.139, 14.948], [9.5, 3.828, 19.323], [2.852, 4.531, 16.034], [2.722, 3.033, 15.639], [5.959, 9.581, 16.828], [6.486, 8.46, 17.729], [3.17, 6.692, 14.449], [1.718, 9.507, 14.943], [3.714, 10.436, 17.774], [2.688, 2.37, 19.234], [6.221, 2.021, 13.864]]}, "structure_after_r2SCAN": {"cell_angstrom": [10.5, 10.5, 29.0], "elements": "Si O O Si O O Si O O O O O O O O O O O Si Si O Si O O O O Si Si O O Si O O Si Si O Si O Si Si O O O O Si Si O O O O O O O Si Si O O O Si Si Si O O Si O O O Si O O O Si O O O O Hf O O O O Hf O O O O Hf O O O O O O Hf O Hf O O Hf O O O O Hf Hf Hf Hf Hf O Hf Hf Hf Hf O Hf Hf Hf O Hf O O O O Hf O Hf O O O O O O O O O O Hf O O Hf O Hf O O O B B B O O O O O O O O B O P O P O B O O B", "tags": "0010011010001101100100001001101110110010011110000110110111001001011101011112112111121122221212222122122211212111212211221112211122121222112221121111111111111111111111", "positions_angstrom": [[9.808, 4.388, 6.157], [6.827, 3.411, 7.951], [10.042, 6.531, 12.124], [0.954, 9.727, 6.604], [6.502, 7.398, 5.608], [4.767, 6.748, 10.144], [2.956, 4.478, 9.323], [2.878, 5.903, 8.513], [8.58, 7.356, 9.964], [0.759, 0.532, 5.619], [5.803, 4.938, 6.16], [9.678, 7.114, 7.612], [4.553, 6.123, 12.793], [4.32, 0.221, 11.424], [9.866, 4.404, 7.772], [3.017, 8.407, 9.235], [0.256, 1.382, 13.119], [4.779, 7.23, 7.446], [6.358, 0.833, 6.592], [8.445, 0.496, 11.207], [8.28, 4.0, 5.763], [10.03, 7.358, 6.049], [0.396, 3.266, 5.664], [7.738, 0.859, 7.491], [6.785, 4.02, 10.461], [0.888, 8.255, 5.923], [6.811, 3.658, 6.354], [10.054, 6.981, 10.579], [1.94, 9.975, 11.161], [4.859, 0.7, 7.309], [0.036, 4.316, 9.207], [2.612, 7.376, 11.564], [8.27, 2.034, 11.661], [3.263, 0.778, 7.743], [5.867, 3.295, 9.265], [3.2, 4.838, 10.903], [3.914, 7.117, 8.789], [10.159, 9.804, 7.626], [5.723, 0.989, 11.284], [6.037, 6.415, 6.804], [4.265, 3.652, 8.77], [0.583, 3.969, 12.444], [5.759, 1.792, 9.868], [1.545, 3.692, 9.154], [3.801, 6.276, 11.39], [0.844, 1.93, 6.469], [7.196, 6.24, 7.962], [6.655, 10.052, 5.611], [10.175, 5.834, 5.482], [2.268, 2.046, 11.554], [0.264, 5.786, 9.789], [2.39, 1.992, 7.032], [0.474, 8.249, 10.267], [2.898, 0.722, 10.867], [7.415, 8.677, 6.006], [9.382, 10.179, 12.237], [9.436, 3.61, 10.14], [3.072, 1.005, 9.308], [9.21, 0.554, 8.138], [8.287, 7.394, 8.381], [1.276, 2.548, 12.719], [6.299, 2.237, 5.748], [8.869, 8.301, 5.361], [2.033, 8.488, 10.54], [10.222, 1.77, 7.669], [8.541, 4.479, 12.528], [6.933, -0.094, 11.274], [8.202, 3.578, 11.19], [7.6, 8.695, 7.648], [9.062, 0.408, 9.724], [2.43, 9.941, 7.272], [10.013, 5.135, 12.964], [5.415, 0.777, 14.519], [0.348, 9.632, 13.96], [5.148, 5.098, 19.854], [5.191, 8.582, 23.452], [1.516, 8.739, 18.014], [0.065, -0.154, 17.674], [1.693, 8.585, 23.454], [6.6, 4.418, 16.961], [1.092, 2.29, 16.355], [1.343, 6.264, 15.719], [6.617, 2.854, 14.504], [3.438, 6.179, 21.45], [-0.464, 7.928, 18.352], [3.493, 4.402, 18.125], [3.436, 2.181, 23.026], [8.689, 6.143, 23.411], [-0.06, 8.904, 21.641], [1.689, 3.33, 23.463], [7.488, 2.922, 19.109], [5.187, 0.888, 23.397], [3.551, 2.108, 16.033], [1.69, 10.019, 21.92], [-0.068, 0.933, 21.441], [5.192, 10.02, 21.924], [3.435, 0.929, 21.44], [8.331, 8.353, 15.907], [8.691, 10.023, 21.927], [8.691, 8.587, 23.458], [8.915, 4.804, 19.656], [3.44, 8.902, 21.635], [6.94, 0.932, 21.444], [3.441, 7.435, 23.03], [-0.001, 6.256, 19.324], [8.716, 9.404, 17.539], [-0.063, 2.181, 23.031], [6.544, 4.715, 15.077], [5.184, 3.33, 23.454], [0.088, 0.981, 19.317], [5.475, 3.858, 18.407], [6.85, 0.889, 19.236], [6.942, 7.436, 23.031], [-0.618, 2.838, 18.735], [5.188, 4.77, 21.93], [1.688, 4.771, 21.936], [3.464, 0.722, 19.299], [1.736, 7.465, 19.628], [-0.06, 7.437, 23.036], [8.688, 0.891, 23.401], [2.434, 6.944, 17.37], [1.655, 10.126, 19.781], [6.357, 7.086, 16.433], [8.69, 4.773, 21.937], [6.943, 6.181, 21.449], [1.505, 3.749, 17.991], [0.313, 5.324, 17.507], [5.202, -0.258, 19.802], [6.94, 3.655, 21.644], [6.944, 8.904, 21.638], [8.74, -0.022, 19.707], [1.69, 6.142, 23.407], [-0.072, 5.472, 14.48], [1.686, 0.888, 23.392], [-0.061, 3.657, 21.649], [5.193, 6.14, 23.401], [3.368, 6.185, 19.209], [7.517, 0.476, 17.464], [3.435, 3.652, 21.638], [6.938, 2.184, 23.031], [8.687, 3.332, 23.463], [4.095, 0.102, 15.802], [1.592, 4.914, 19.754], [-0.064, 6.184, 21.453], [2.269, 2.721, 14.025], [3.96, 5.925, 14.039], [-0.128, 0.064, 13.091], [7.548, 7.292, 15.632], [5.013, 1.94, 18.652], [4.813, 7.421, 18.411], [5.762, 2.026, 12.515], [4.679, 5.166, 14.902], [7.721, 6.312, 14.727], [7.062, 8.472, 18.396], [1.06, 8.388, 15.826], [2.579, 9.924, 14.788], [8.738, 3.536, 19.124], [2.256, 4.306, 15.961], [2.274, 2.813, 15.554], [5.307, 9.259, 16.721], [5.858, 8.086, 17.54], [2.751, 6.442, 14.359], [1.34, 9.34, 14.845], [3.037, 10.179, 17.62], [1.897, 2.084, 19.098], [5.939, 1.864, 13.874]]}, "run_times": ["melt and quench of 2 cells with the learned potential PET-MAD, 64 runs (166 atoms): 1,981 to 5,864 s each on 4 vCPUs (AMD EPYC, Intel Xeon).", "r²SCAN relaxation, 127 runs (166 atoms): 99 to 917 s each on 16 vCPUs (AMD EPYC, Intel Xeon).", "HSE06 single point, 4 runs (166 atoms): 399 to 1,049 s each on 16 vCPUs (AMD EPYC, Intel Xeon)."]}